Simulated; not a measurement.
{"formula": "Na2In2TeS3", "space_group": "C2", "property": "spin–orbit splittings at the band edges", "method": {"name": "r²SCAN with spin–orbit coupling", "program": "dft", "known_error": "In our tests on 11 semiconductors with no atom heavier than tellurium, r²SCAN's split-off energies were typically 5% under the measured ones (in Carrier and Wei, arXiv:cond-mat/0403409), while its gaps are usually too narrow, and its spin splittings have had only one test against measurement (Sakano et al., arXiv:1205.3005)."}, "notes": ["The bands, and so the gap, were made self-consistent with spin–orbit coupling, with no atom moved.", "Coordinates of k are in the reciprocal axes of the conventional cell.", "The remaining notes are on the crystal's structure and ground state.", "The gap in r²SCAN+rVV10 is typically 20 to 30% too narrow, by our tests."], "caution": "Some of these results are doubtful; see the notes after them.", "structure": {"cell": {"a": 11.767, "b": 6.619, "c": 6.823, "beta": 122.55}, "sites": [["Na", "4c", 0.1575, 0, 0.8795], ["In", "4c", 0.1295, 0.5453, 0.391], ["Te", "2a", 0, 0.3013, 0], ["S", "2b", 0, 0.7577, 0.5], ["S", "4c", 0.2502, 0.2932, 0.7053]], "relaxed_in": "r²SCAN+rVV10", "starting_structure": "a calculated one from the Open Quantum Materials Database"}, "values": {"r²SCAN_gap_without_the_coupling_eV": 2.3, "r²SCAN_gap_with_the_coupling_eV": 2.25, "valence_top_at": "near k = (0, 0, 0.02)", "conduction_bottom_at": "Γ", "valence_spin_splitting_meV": 10, "valence_spin_splitting_coefficient_α_eV_Å": 0.26, "conduction_spin_splitting_meV": 0, "conduction_spin_splitting_coefficient_α_eV_Å": 0.23}, "ground_state": {"method": "r²SCAN+rVV10", "program": "dft", "energy_above_hull_meV_per_atom": 64, "magnetic_order": "none"}, "notes_on_the_results": {"notes": ["Without the coupling, the valence edge at Γ has three levels within 445 meV. With it, the second pair of levels there lies 334 meV lower than the first, and the third 599 meV lower. The closest fit to one threefold level has a split-off energy of 320 meV. That doesn't count as a value, since levels so far apart may be unrelated, and fit by chance.", "Without the coupling, the conduction edge isn't a threefold level that lies clear of the other bands, so it gets no split-off energy.", "Spins at the valence edge: the band's two branches lie 10 meV apart. The edge lies 0.023 Å⁻¹ from Γ, where time reversal makes them meet, and 2.8 meV higher than the band there. Near Γ they part by 2αk, with a linear coefficient α of 0.26 eV Å roughly along [2 0 3], 0.08 along [0 1 0], and next to nothing at right angles to both. The spins keep mostly to one axis, along [0 0 1]. Their component along it makes up 91% of their squared length, with each direction of k weighted by its splitting squared. Rashba's pattern makes up 44% of the spins' squared length, with the same weights.", "Spins at the conduction edge: the band's two branches lie within 1 meV of each other. Near Γ they part by 2αk, with a linear coefficient α of 0.23 eV Å roughly along [1 0 1], 0.19 roughly along [0 0 1], and next to nothing at right angles to both. The spins circle round the point at right angles to k, in Rashba's pattern. Their component along any one axis makes up at most 61% of their squared length, with each direction of k weighted by its splitting squared. Rashba's pattern makes up 99% of the spins' squared length, with the same weights."]}, "run_times": {"this_property": ["r²SCAN single point, 2 runs (8 atoms): 7 s (48 k-points) and 22 s (180 k-points) on 4 vCPUs (Intel Xeon).", "r²SCAN single point with band energies, 2 runs (8 atoms, 48 k-points): 9 s (bands at 5 k-points) and 13 s (bands at 90 k-points) on 4 vCPUs.", "r²SCAN+SOC single point with band energies (8 atoms, 48 k-points, with a search for the band edges over many further k-points): 14 s on 16 vCPUs (AMD EPYC).", "Together these used 7.1 vCPU-minutes."]}}